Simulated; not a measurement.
{"formula": "AgSbCl4", "space_group": "C2/c", "property": "effective masses", "method": {"name": "r²SCAN+rVV10 without spin–orbit coupling or phonons, as the bare bands' conductivity masses, averaged over each edge's carriers at 300 K", "program": "The DFT code and BoltzTraP2 26.3.1", "known_error": "In our tests against HSE06 with spin–orbit coupling, r²SCAN's mean masses were 8% off for the electrons of 12 semiconductors and 13% off for the holes of nine, which were mostly too light."}, "notes": ["A carrier's mass is the harmonic mean over directions.", "The distance to the next band is the least at one k-point, among the states within 0.1 eV of the edge.", "Spin–orbit coupling on its heavy atoms can change the masses markedly.", "Coordinates of k are in the reciprocal axes of the conventional cell.", "The remaining notes are on the crystal's structure and ground state.", "r²SCAN+rVV10 puts Cu's and Ag's filled d levels too high, so such a compound's gap is typically 1 to 2 eV too narrow, and can close.", "With spin–orbit coupling a gap in r²SCAN+rVV10 is usually too narrow, so it needn't be nearer the real one than the gap without."], "values": {"electron_mass_mₑ": 1.3, "electron_masses_by_direction_mₑ": {"normal to the ab plane": 0.6, "along a": 2.6, "along b": 4.5}, "electron_mass_within_layers_mₑ": 0.97, "electron_density_of_states_mass_mₑ": 2.7, "effective_density_of_conduction_states_at_300_K_per_cm3": 1.1e+20, "conduction_bottom_at": "near k = (0.14, 1, −0.31)", "distance_to_the_next_conduction_band_eV": 0.2, "hole_mass_mₑ": 0.79, "hole_masses_by_direction_mₑ": {"at 3° from the normal to the ab plane": 0.35, "along b": 1.3, "at 3° from a": 5.1}, "hole_mass_within_layers_mₑ": 0.66, "hole_density_of_states_mass_mₑ": 1.4, "effective_density_of_valence_states_at_300_K_per_cm3": 4e+19, "valence_top_at": "zone-boundary point k = (0, 1, 0)", "distance_to_the_next_valence_band_eV": 0.14}, "structure": {"cell": {"a": 7.936, "b": 14.75, "c": 6.669, "beta": 126.6}, "sites": [["Ag", "4e", 0, 0.1607, 0.25], ["Sb", "4e", 0, 0.669, 0.25], ["Cl", "8f", 0.2233, 0.3142, 0.2472], ["Cl", "8f", 0.2403, 0.443, 0.7834]], "relaxed_in": "r²SCAN+rVV10", "starting_structure": "a calculated one from the Alexandria database"}, "ground_state": {"method": "r²SCAN+rVV10", "program": "dft", "energy_above_hull_meV_per_atom": 43, "magnetic_order": "none"}, "run_times": {"this_property": ["r²SCAN+rVV10 single point with band energies, 6 runs (12 atoms, 36 k-points): from 10 s (bands at 260 k-points) to 29 s (bands at 320 k-points) on 16 vCPUs, summing to 95 s.", "r²SCAN+rVV10 single point with band energies (12 atoms, 36 k-points, bands at 1 k-point): 8 s on 4 vCPUs (Intel Xeon).", "BoltzTraP2, band interpolation and Boltzmann transport (12 atoms, 5 bands, 809 irreducible k-points): 24 s on 4 vCPUs (AMD EPYC).", "Together these used 27 vCPU-minutes."]}}